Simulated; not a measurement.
{"formula": "Ba2Pd6SnP", "space_group": "R-3m", "property": "relaxed structure and formation energy", "method": {"name": "r²SCAN", "program": "dft", "known_error": "On alloys and other crystals with few anions or none in our tests, it missed measured formation enthalpies by 0.05 eV per atom and volumes by 1.5% on average. Its competing phases and elements may have used any of our builds. Put on one zero, their energies agreed within 0.13 meV per atom in nine of ten, but about one magnetic run in fifty ended in another state."}, "notes": ["A learned potential took the relaxation's first steps, and DFT finished it. No distortion of lower symmetry was looked for, except any that an order of spins or orbitals brings, so the crystal may be unstable against one.", "The values with spin–orbit coupling rest on a further run, with no atom moved. All the others leave it out.", "The hull is built from a list of measured and predicted phases of these elements, in the same method. Most of those were relaxed by a learned potential and then loosely by DFT, which in a few left the potential's cell as it was.", "In our tests the cohesive energies of 22 transition metals missed by 0.4 eV per atom on average, and a compound carries its elements' errors in proportion.", "The states at the Fermi level are averaged over about 0.1 eV.", "Our list of phases has no other structure of this formula, so none was compared.", "r²SCAN puts grey tin, the reference for Sn, about 0.1 eV per atom too far below white tin, the metal (against the real difference in Mehl et al., arXiv:2010.07168). So a metal's formation energy can be about 0.1 eV too high for each Sn atom, as our fit to measured intermetallics also finds, with a wide scatter. That changes its energy above the hull only where elemental Sn is a competing phase."], "structure": {"cell": {"a": 6.553, "c": 17.903}, "sites": [["Ba", "6c", 0, 0, 0.2819], ["Pd", "18h", 0.143, 0.857, 0.1164], ["Sn", "3a", 0, 0, 0], ["P", "3b", 0, 0, 0.5]], "relaxed_in": "r²SCAN", "before_relaxation": {"source": "a calculated one from the Alexandria database", "space_group": "R-3m", "cell": {"a": 6.589, "c": 18.148}, "sites": [["Ba", "6c", 0, 0, 0.2813], ["Pd", "18h", 0.1437, 0.8563, 0.1158], ["Sn", "3a", 0, 0, 0], ["P", "3b", 0, 0, 0.5]]}}, "values": {"formation_energy_eV_per_atom": -0.743, "energy_above_hull_meV_per_atom": 9, "cohesive_energy_eV_per_atom": 4.28, "band_gap_eV": 0.0, "states_at_fermi_level_per_eV_per_atom": 0.42, "unenhanced_sommerfeld_coefficient_mJ_per_K2_per_mol_of_atoms": 1.0, "density_g_per_cm3": 7.95, "volume_Å3_per_atom": 22.19, "magnetic_order": "none", "formation_energy_with_spin_orbit_eV_per_atom": -0.739, "band_gap_with_spin_orbit_eV": 0.0, "states_at_fermi_level_with_spin_orbit_per_eV_per_atom": 0.41, "dimensions_of_bonding": 3, "is_polar": false, "nearest_neighbours_Å": {"Pd–P": 2.34, "Pd–Sn": 2.64, "Ba–Pd": 3.38}, "neighbours": {"Ba": "12 Pd (3 at 3.38, 6 at 3.49 and 3 at 3.70 Å), 3 Sn at 3.89 Å and 3 Ba at 4.21 Å", "Pd": "1 P at 2.34 Å, 1 Sn at 2.64 Å, 4 Pd at 2.81 Å and 4 Ba (1 at 3.38, 2 at 3.49 and 1 at 3.70 Å)", "Sn": "6 Pd at 2.64 Å and 6 Ba at 3.89 Å [icosahedron]", "P": "6 Pd at 2.34 Å"}, "lowest_mixture_of_other_formulas": [{"formula": "BaPd3P", "space_group": "I4_1md", "share_of_atoms": 0.5, "formation_energy_eV_per_atom": -0.837, "structure_is_from": "OQMD"}, {"formula": "BaPd2Sn", "space_group": "Pmmn", "share_of_atoms": 0.267, "formation_energy_eV_per_atom": -0.755, "structure_is_from": "Alexandria"}, {"formula": "Pd3Sn", "space_group": "Pm-3m", "share_of_atoms": 0.133, "formation_energy_eV_per_atom": -0.5, "structure_is_from": "the Materials Project"}, {"formula": "BaPd2", "space_group": "Fd-3m", "share_of_atoms": 0.1, "formation_energy_eV_per_atom": -0.648, "structure_is_from": "the Materials Project"}], "energy_above_that_mixture_meV_per_atom": 9}, "notes_on_the_results": {"notes": ["The formation energy is relative to bcc Ba, fcc Pd (ferromagnetic in r²SCAN, unlike the real metal; the moments lower that metal by about 10 meV per Pd atom), grey Sn and black P (measured enthalpies usually start from red P or else from white P, which lies higher).", "No lower state came from starting with parallel spins."]}, "run_times": {"relaxation_and_ground_state": ["The learned potential PET-MAD, first guess at the structure, which DFT may not use (10 atoms): 10 s on 4 vCPUs (AMD EPYC).", "r²SCAN single point, 5 runs (10 atoms): from 11 s (162 k-points, light settings) to 19 s (432 k-points) on 4 vCPUs (AMD EPYC), summing to 70 s.", "r²SCAN relaxation (10 atoms, 6×6×6 k-mesh, 6 steps): 12 s on 16 vCPUs (AMD EPYC).", "r²SCAN single point with band energies (10 atoms, 6×6×6 k-mesh, bands at 111 k-points): 12 s on 16 vCPUs (AMD EPYC).", "r²SCAN single point with density of states (10 atoms, 108 k-points, 864-point k-mesh for the density of states): 13 s on 16 vCPUs (AMD EPYC).", "r²SCAN+SOC single point with density of states (10 atoms, 108 k-points, 864-point k-mesh for the density of states): 27 s on 16 vCPUs (AMD EPYC).", "Together these used 22 vCPU-minutes."]}}